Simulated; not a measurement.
{"formula": "Tl3Ce3PaS8", "space_group": "R-3m", "property": "orbital make-up of the electronic states", "method": {"name": "r²SCAN+rVV10, with Löwdin's projections of the states", "program": "our DFT code", "known_error": "In our tests on 61 crystals, our DFT code and VASP agreed within 0.05 eV on a centre and 1 point on a share nine times in ten, but another choice of orbitals often changes a share by 10 to 60% of itself, and typically moves a centre by 0.1 eV, or by 0.3 for an early metal's d and 0.7 for a metal's p."}, "notes": ["Our DFT code projects the states on free atoms' orbitals, made orthogonal by Löwdin's method, and our own script averages over energy, so counts and shares are approximate.", "A shell's centre is the mean energy of the middle 80% of its filled states, over all its element's atoms, and its marks are the means around their 10% and 90% points. Its count includes its share of the bonds, so a formally empty shell has one too.", "Energies are from the valence-band top, and states are counted down to −12 eV, or −17 for Tl 6s, Tl 6p, Ce 5d, Pa 6d and S 3p. A shell may have gaps between its marks, so its centre is a mean and needn't be a level. Weight in a distant band can pull a mark far out, and the centre too.", "In reality the 5f states of Pa are much changed by spin–orbit coupling and by correlation, which are left out, so their figures are only a rough guide.", "The shares of the highest filled and the lowest empty state are means over any states that are degenerate with them. Those within 0.3 eV can differ, since a flatter band nearby can outweigh that state.", "The rest of the states lies in shells that aren't named, such as most elements' outer s, or in no orbital, as between the atoms. Most metals' empty p shells aren't projected on, so their neighbours' counts and shares take in part of that weight.", "The d shells of Ce and Pa are wide enough to take in part of the neighbours' states, so their weight in the filled states can be too high.", "These states are calculated without spin–orbit coupling, which would split Ce 4f and Tl 6p.", "The remaining notes are on the crystal's structure and ground state.", "Few compounds of Pa have been made, so a missing competing phase is likelier than usual.", "r²SCAN leaves the 4f electron of trivalent Ce at the Fermi level, which can make an insulator a metal. A partly filled 4f shell has several states in r²SCAN, and a calculation can end in one that is up to 0.1 eV per atom above the lowest.", "A partly filled 5f shell has several states in r²SCAN, and a calculation can end in one that is up to 0.1 eV per atom above the lowest, with another gap and another ranking of the magnetic orders.", "r²SCAN puts the filled 5f levels of protactinium too high and the empty ones too low, so the real gap may be much wider than r²SCAN's.", "With spin–orbit coupling a gap in r²SCAN+rVV10 is usually too narrow, so it needn't be nearer the real one than the gap without.", "r²SCAN+rVV10 can choose the wrong magnetic order, or give one to a crystal that really has none."], "caution": "The crystal's structure or ground state is in some doubt; see the notes after the results.", "structure": {"cell": {"a": 8.352, "c": 22.153}, "sites": [["Tl", "9d", 0.5, 0, 0.5], ["Ce", "9e", 0.5, 0, 0], ["Pa", "3a", 0, 0, 0], ["S", "6c", 0, 0, 0.2651], ["S", "18h", 0.1598, 0.8402, 0.0666]], "relaxed_in": "r²SCAN+rVV10", "starting_structure": "a calculated one from the Alexandria database"}, "values": {"filled_shells": {"Tl 6s": {"electrons_per_atom": 1.9, "centre_eV": -5.45, "lower_mark_eV": -6.8, "upper_mark_eV": -2.3}, "Tl 6p": {"electrons_per_atom": 0.8, "centre_eV": null, "lower_mark_eV": null, "upper_mark_eV": -3.0}, "Ce 5d": {"electrons_per_atom": 1.7, "centre_eV": null, "lower_mark_eV": null, "upper_mark_eV": -2.7}, "Ce 4f": {"electrons_per_atom": 1.2, "centre_eV": -0.56, "lower_mark_eV": -2.8, "upper_mark_eV": -0.3}, "Pa 6d": {"electrons_per_atom": 2.4, "centre_eV": null, "lower_mark_eV": null, "upper_mark_eV": -3.0}, "Pa 5f": {"electrons_per_atom": 1.8, "centre_eV": -1.31, "lower_mark_eV": -3.4, "upper_mark_eV": 0.0}, "S 3p": {"electrons_per_atom": 4.6, "centre_eV": -3.43, "lower_mark_eV": -4.7, "upper_mark_eV": -2.5}}, "shares_within_0.3_eV_of_the_valence_band_top_percent": {"Ce 4f": 62, "Pa 5f": 35, "Ce 5d": 1, "Tl 6p": 1, "S 3p": 1}, "shares_within_0.3_eV_of_the_conduction_band_bottom_percent": {"Ce 4f": 75, "Pa 5f": 10, "Ce 5d": 7, "Tl 6p": 3, "Pa 6d": 2, "S 3p": 1, "the rest": 2}, "shares_of_the_highest_filled_state_percent": {"Pa 5f": 90, "Ce 4f": 7, "Tl 6p": 2, "S 3p": 1, "the rest": 1}, "shares_of_the_lowest_empty_state_percent": {"Ce 4f": 37, "Pa 5f": 34, "Ce 5d": 18, "Tl 6p": 8, "S 3p": 1, "the rest": 2}}, "ground_state": {"method": "r²SCAN+rVV10", "program": "our DFT code", "energy_above_hull_meV_per_atom": 49, "magnetic_order": "antiferromagnetic", "kind_of_order_is_decided_in_this_method": false}, "notes_on_the_results": {"notes": ["Part of Tl 6p lies far down, among the s bands, which pull its lower mark down to −13.0 eV, and can pull its centre too, which comes out at −5.20 eV, so neither is given as a value.", "Part of Ce 5d lies far down, among the s bands, which pull its lower mark down to −12.8 eV, and can pull its centre too, which comes out at −4.68 eV, so neither is given as a value.", "Part of Pa 6d lies far down, among the s bands, which pull its lower mark down to −13.3 eV, and can pull its centre too, which comes out at −5.50 eV, so neither is given as a value.", "The remaining notes are on the crystal's structure and ground state.", "The ground state's moments on protactinium are the spins alone, without the orbital moments that spin–orbit coupling brings. The real moments on protactinium, and their order, may be quite different, or they may vanish.", "The ground state's band edges weren't searched for again with spin–orbit coupling, so its gap with that may be too wide."]}, "run_times": {"this_property": ["Our DFT code, r²SCAN+rVV10 single point with density of states (30 atoms, 4×4×4 k-mesh, 8×8×8 k-mesh for the density of states, spin-polarised): 17 min on 16 vCPUs (Intel Xeon)."]}}